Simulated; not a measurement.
{"formula": "GeS", "space_group": "P4_2/mnm", "property": "elastic stiffness", "method": {"name": "r²SCAN, from the stresses under small strains with the atoms relaxed, at 0 K", "program": "dft", "known_error": "In our tests of r²SCAN on semiconductors and insulators without moments, the bulk modulus was typically 6% from the measured one (167 crystals), and the shear modulus 4%, mostly too high (57). The strained cells have tetrahedra with Blöchl's correction."}, "caution": "Some of these results are doubtful; see the notes after them.", "values": {"bulk_modulus_GPa": null, "shear_modulus_GPa": null, "young_modulus_GPa": null, "poisson_ratio": null, "elastically_stable": null, "elastic_constants_GPa": null, "density_g_per_cm3": 4.17}, "measured": ["Measured on GeS (amorphous): density 3.31 g/cm³.", "Measured on GeS (amorphous): density 3.31 g/cm³ (freshly precipitated powder).", "Measured on GeS (amorphous): density 3.31 g/cm³ (red-brown form, specific gravity)."], "structure": {"cell": {"a": 5.537, "c": 5.445}, "sites": [["Ge", "4f", 0.2204, 0.2204, 0], ["S", "4g", 0.2288, 0.7712, 0]], "relaxed_in": "r²SCAN", "starting_structure": "a calculated one from the Alexandria database"}, "ground_state": {"method": "r²SCAN", "program": "dft", "energy_above_hull_meV_per_atom": 146, "magnetic_order": "none"}, "notes_on_the_results": {"notes": ["A strain of about 1% moves atoms by up to 0.23 Å, and that cell ends about 14 meV per atom below the relaxed crystal. So the crystal is unstable, or only a small barrier keeps it from a lower structure, and there are no reliable elastic constants. Atoms of the site S move furthest, one of them roughly along [112], under the strain ε₂ = +1%, ε₅ = −1.5% (x along a and y in the plane of a and b).", "A linear fit to the stresses all the same gives, in GPa, C₁₁ = 89.5, C₁₂ = −7.1, C₁₃ = −8.6, C₃₃ = 144, C₄₄ = −12.4, C₆₆ = 16.8 (atoms relaxed under strains of about 1%, x along a and y in the plane of a and b). By those the crystal would be mechanically unstable, but such a fit can't show that it is. These numbers may be far off, and don't count as results.", "That fit includes the lower structure's stress, so its numbers aren't this crystal's.", "The remaining notes are on the crystal's structure and ground state.", "Another structure of this formula, a measured one (COD 2107064) in space group Pnma, whose strongest bonds, judged by their lengths, form layers, lies 101 meV per atom below the crystal.", "In r²SCAN, a gap as narrow as this crystal's is often half the real one, or less."]}, "run_times": {"this_property": ["r²SCAN relaxation in a fixed cell for the elastic constants, 4 runs (8 atoms, 1,872 k-points): from 17 s (3 steps) to 72 s (8 steps) on 16 vCPUs (Intel Xeon), summing to 2.9 min."]}}